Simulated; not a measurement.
{"formula": "LuPd", "space_group": "Pm-3m", "property": "relaxed structure and ground state", "method": {"name": "HSEsol", "program": "dft", "in_general": "The crystal is relaxed with density functional theory in a plane-wave PAW code, using HSEsol, a hybrid of PBEsol with a quarter of exact exchange at short range, with spin. DFT starts from a learned potential's guess (PET-MAD or PET-OMat) where that lies near the starting structure, and from the starting structure too where the guess goes far. A few collinear magnetic orders are tried wherever a moment survives, and the relaxation keeps the starting symmetry unless such an order lowers it. All this is at 0 K, for perfectly ordered crystals, without zero-point energy, spin–orbit coupling, a Hubbard U or long-range dispersion forces. Here r²SCAN relaxes each crystal first and searches its magnetic orders. HSEsol then relaxes it again on a coarser k-mesh, and its energy is corrected to the usual mesh by the change that r²SCAN shows between the two. In HSE06, where we tested it, that leaves an error of about 2 meV per atom in an insulator, and up to 20 in a metal. Where both functionals give a crystal no moments and a gap of over 0.15 eV, and r²SCAN shows that the coarser mesh displaces its structure, that is corrected in the same way.", "caveats": ["HSEsol keeps HSE06's screening length, which HSE06's authors chose partly by its agreement with 13 solids' measured band gaps."]}, "notes": ["HSEsol began from r²SCAN's result, and ran on a coarser k-mesh. Its energy is corrected to the usual mesh by the change that r²SCAN shows between the two, which in a metal leaves it uncertain by 5 to 20 meV per atom."], "values": {"volume_Å3_per_atom": 19.72, "density_g_per_cm3": 11.85, "formation_energy_eV_per_atom": -1.022, "band_gap_eV": 0.0, "magnetic_order": "none"}, "structure": {"cell": {"a": 3.404}, "sites": [["Lu", "1a", 0, 0, 0], ["Pd", "1b", 0.5, 0.5, 0.5]], "relaxed_in": "HSEsol", "starting_structure": "a measured one from the Crystallography Open Database", "before_relaxation": {"space_group": "Pm-3m", "cell": {"a": 3.422}, "sites": [["Lu", "1a", 0, 0, 0], ["Pd", "1b", 0.5, 0.5, 0.5]]}}, "measured": ["Measured at an unlisted temperature: a = 3.422 Å (Walter and Wohlleben, Physical Review B 35, 3576, 1987; COD 1523057). The relaxed volume is 1.6% smaller."], "notes_on_the_results": {"notes": ["Relaxed LuPd: space group Pm-3m, 2 atoms in the primitive cell, 19.72 Å³ per atom, 11.85 g/cm³", "Neighbours: Lu has 8 Pd at 2.95 Å and 6 Lu at 3.40 Å. Pd has 8 Lu at 2.95 Å and 6 Pd at 3.40 Å.", "Formation energy: −1.022 eV per atom, from hcp Lu (space group P6_3/mmc, ferromagnetic in the lowest state that our search found in HSEsol, unlike the real metal) and fcc Pd (space group Fm-3m, ferromagnetic in the lowest state that our search found in HSEsol, unlike the real metal).", "Magnetism: no moments. No lower state with moments came from a search in r²SCAN, or from a start with high spins in HSEsol.", "r²SCAN had relaxed the crystal to 19.93 Å³ per atom.", "Band gap (HSEsol): none, so it is a metal."]}, "run_times": {"this_calculation": ["r²SCAN single point, 6 runs (2 atoms): from 2 s (256 k-points, spin-polarised) to 4 s (5,324 k-points) on 4 vCPUs (AMD EPYC), summing to 18 s.", "r²SCAN relaxation, 2 runs (2 atoms, 5 steps): 4 s (2,916 k-points) and 7 s (5,324 k-points) on 4 vCPUs (AMD EPYC).", "HSEsol single point, 3 runs (2 atoms, 1,024 k-points): from 24 s to 90 s (spin-polarised) on 16 vCPUs (AMD EPYC), summing to 3.0 min.", "HSEsol relaxation (2 atoms, 1,024 k-points, 4 steps): 71 s on 16 vCPUs (AMD EPYC).", "Together these used 69 vCPU-minutes."]}}